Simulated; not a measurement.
{"step": "Si–F → bare Si + F in a nearby bond", "site": "a dangling bond on Si, backed by two Si and one Ge (a model of the Pb1 centre)", "place": "1.0 Å into the Si₀.₇₅Ge₀.₂₅ from interface 1, strained Si₀.₇₅Ge₀.₂₅(001) under SiO₂", "stack": "SiO₂ on strained Si₀.₇₅Ge₀.₂₅(001)", "series": ["F that leaves one passivated site, to end in a nearby bond (at H109, a dangling bond on Si, backed by two Si and one Ge (a model of the Pb1 centre)) in a stack of SiO₂ on strained Si₀.₇₅Ge₀.₂₅(001), by the charge", "the step X–F → bare X + F in a nearby bond (X is the site's own atom), at the dangling bonds in a stack of SiO₂ on strained Si₀.₇₅Ge₀.₂₅(001)"], "model": "The clean cell has 208 atoms and is 10.9 × 10.9 Å in the plane. It repeats 18 Å of Si₀.₇₅Ge₀.₂₅ and 12 Å of amorphous SiO₂, with no vacuum. In the plane the Si₀.₇₅Ge₀.₂₅ has r²SCAN's lattice constant of Si (a = 5.444 Å). The alloy is ordered, but its atoms that bond to the film's anions are all Si, and so are those that bear H. Its band edges are those of a 16-atom cell of another order, which in r²SCAN lay within 0.06 eV (about 10% of the gap) of the mean of six random 64-atom ones. The film is one small, fully bonded network of about 2.2 g/cm³, which stands in for the glass. The channel's atoms with one, two and three bonds to O number 2, 5 and 2 at interface 1, and 2, 5 and 0 at interface 2. The cell has the bonds of a model of SiO₂ on Si(001). That is one of 48 networks that were annealed by switching bonds under a model of springs, with six H atoms on chosen sorts of site. The learned potential PET-MAD relaxed the lowest, and r²SCAN chose among eight for a low energy, a clean gap, a small field in the channel and a usual density. The cell was aged until 47 anneals and pushes with PET-MAD proposed nothing that r²SCAN put 0.01 eV lower. r²SCAN then relaxed its atoms and its period. A real interface has many local structures, and this is only one. The disorder of so small a cell leaves a built-in field of about 0.5 V/nm in the film, in HSE06, which shifts its levels with depth. The alloy's order has two planes of pure Si and two of half Ge in turn, which a trend with depth will follow. The three planes beside interface 2 have no Ge.", "method": "Plane-wave PAW DFT in our DFT code, with waves that fade out about a cutoff of 510 eV and end at 561, the one k-point (¼, ¼, ¼) and 0.01 eV of Gaussian smearing. A model of springs sketched routes for this step, with its possible partners and the sides from which they meet. A learned potential followed those, and proposed 4 routes. The meta-GGA r²SCAN took a single point at each one's top, and relaxed the ends of the lowest 2, with all atoms free in a fixed lattice. It ran a climbing-image nudged elastic band of five inner images on 1 of them. The screened hybrid HSE06 then relaxed that route's ends and band again. The values in the double range-separated hybrid HISS are single points on HSE06's structures. The values in the GGA RPBE are single points on r²SCAN's structures. The periodic images of each stage's fitted dipole are removed by this study's own model of layered dielectrics. Every functional's start, top and end were solved with a search for lower electronic states. This is one step at one site of one model, and another mechanism can be lower. The energies have no vibrations, tunnelling or temperature.", "known_errors": "Against 10 measured activation energies of H₂'s reaction with dangling bonds and of the H's loss, with zero-point terms, HSE06 was 0.35 eV off on average (16% of their size). That missed our marks, but beat predicting no change between like cases. The others' mean misses were: HISS 0.36 eV (17%), r²SCAN 0.39 eV (18%). At the Si and Ge of a channel, its barriers counted from H₂ in the gas were on average 0.33 eV too low (21%), and its energies to free an H atom 0.48 eV too high (18%). Some of the measured barriers count from H₂ dissolved in the oxide, which could move that first error by 0.1 eV (6%) either way. Those are all in Si, SiGe, SiC or SiO₂, and no other material's, passivant's or step's energy was checked. In 162 cases drawn at random, a wider search from another seed found a top over 0.1 eV lower in r²SCAN for 11, by up to 1.05 eV (65% of its barrier). In 124 cases, VASP's r²SCAN barrier on the same structures differed by 0.01 eV on average (0.9%). A site alone was relaxed once from the clean stack's structure, with no search for lower forms. ", "notes": ["In HSE06 and r²SCAN F209 ends on Si99 alone, and not midway in a bond."], "conventions": "The reaction energy is the end's less the start's. Each is this route's own local minimum, with the reactants or the products side by side, and their lowest form can lie well under it. Atoms keep their numbers in the clean stack, but for added ones and the site's own H, which follow those, and z runs across the layers. Each near atom is given in one periodic image, so a bond may cross the cell's edge. An IAO charge is an atom's charge in our DFT code's intrinsic atomic orbitals.", "bonds_in_HSE06": {"broken": ["Si92–Si99", "Si102–F209"], "formed": ["Si99–F209"]}, "barrier_eV": {"HSE06": 2.25, "HISS": 2.44, "r²SCAN": 2.2, "RPBE": 2.0}, "reverse_barrier_eV": {"HSE06": 0.38, "HISS": 0.36, "r²SCAN": 0.38, "RPBE": 0.31}, "reaction_energy_eV": {"HSE06": 1.87, "HISS": 2.08, "r²SCAN": 1.82, "RPBE": 1.7}, "agreement_of_the_functionals": {"spread_of_the_barrier": "0.44 eV, or 20% of HSE06's barrier", "all_give_the_reaction_energy_one_sign": true}, "paths": {"HSE06": {"distance_along_it_angstrom": [0.0, 0.53, 1.21, 1.85, 2.51, 3.22, 3.83], "uncorrected_energy_eV": [0.0, 0.05, 0.42, 1.17, 2.25, 1.91, 1.87], "lengths_angstrom": {"Ge91–F209": [3.33, 3.24, 3.04, 2.82, 2.73, 2.89, 3.09], "Si92–Si99": [2.35, 2.35, 2.35, 2.36, 2.58, 2.76, 3.08], "Si99–F209": [4.17, 3.91, 3.33, 2.69, 1.91, 1.65, 1.61], "Si102–F209": [1.61, 1.61, 1.63, 1.68, 2.17, 2.89, 3.1]}}, "r²SCAN": {"distance_along_it_angstrom": [0.0, 0.55, 1.23, 1.87, 2.5, 3.27, 3.81], "uncorrected_energy_eV": [0.0, 0.06, 0.43, 1.19, 2.2, 1.83, 1.81], "lengths_angstrom": {"Ge91–F209": [3.35, 3.25, 3.04, 2.83, 2.74, 2.9, 3.06], "Si92–Si99": [2.35, 2.35, 2.35, 2.36, 2.57, 2.74, 3.04], "Si99–F209": [4.19, 3.92, 3.32, 2.68, 1.93, 1.65, 1.62], "Si102–F209": [1.62, 1.62, 1.63, 1.69, 2.17, 2.93, 3.08]}}}, "rates": {"about": "Estimates as (kT/h) exp(−barrier/kT), with any zero-point term above, and with no entropy or tunnelling. They are for atoms that already lie as at that end, so the supply of a reactant isn't in them. A barrier under 0.15 eV has none, nor has a path with no top between its ends, or an end that is held or that lies over a dip. The isotope ratio is from the harmonic partition functions of the modes above. An error of 0.1 eV is a factor of 18 at 125 °C, and of 6 at 400 °C.", "forward at 125 °C": {"log10_per_second": {"HSE06": -15.6, "HISS": -18.0, "r²SCAN": -14.9, "RPBE": -12.4}, "spread_in_decades": 5.6}, "forward at 400 °C": {"log10_per_second": {"HSE06": -3.7, "HISS": -5.1, "r²SCAN": -3.3, "RPBE": -1.8}, "spread_in_decades": 3.3}, "reverse at 125 °C": {"log10_per_second": {"HSE06": 8.1, "HISS": 8.4, "r²SCAN": 8.1, "RPBE": 9.0}, "spread_in_decades": 0.9}, "reverse at 400 °C": {"log10_per_second": {"HSE06": 10.3, "HISS": 10.5, "r²SCAN": 10.3, "RPBE": 10.8}, "spread_in_decades": 0.5}}, "electrons_in_HSE06": {"gap of Si₀.₇₅Ge₀.₂₅, eV": 0.91, "start": {"iao_charges": {"F209": -0.54, "Si102": 0.55, "Ge91": -0.25, "Si99": 1.11}}, "top": {"iao_charges": {"F209": -0.56, "Si102": 0.31, "Ge91": -0.19, "Si99": 1.3}, "localised orbitals over the valence edge of Si₀.₇₅Ge₀.₂₅": [{"eV": 1.01, "spin": "both", "filling": 0.0, "largest_shares": {"Si102": 0.34, "Si94": 0.07, "Si86": 0.06}}]}, "end": {"iao_charges": {"F209": -0.55, "Si102": 0.14, "Ge91": -0.19, "Si99": 1.52}, "localised orbitals over the valence edge of Si₀.₇₅Ge₀.₂₅": [{"eV": 0.73, "spin": "both", "filling": 0.0, "largest_shares": {"Si102": 0.38}}]}}, "ends_in_HSE06": {"start": [{"atom": "F209", "bonds_angstrom": {"Si102": 1.611}}, {"atom": "Si102", "bonds_angstrom": {"F209": 1.611, "Si97": 2.338, "Si94": 2.34, "Ge91": 2.366}, "bond_angles_degrees": [94.3, 110.2, 111.5, 111.8, 112.2, 116.1]}, {"atom": "Ge91", "bonds_angstrom": {"Si102": 2.366, "Si99": 2.379, "Si81": 2.381, "Si88": 2.396}, "bond_angles_degrees": [93.4, 102.4, 110.6, 113.0, 115.1, 118.7]}, {"atom": "Si99", "bonds_angstrom": {"O190": 1.623, "O208": 1.635, "Si92": 2.346, "Ge91": 2.379}, "bond_angles_degrees": [106.5, 106.9, 107.9, 109.5, 112.3, 113.8]}], "end": [{"atom": "F209", "bonds_angstrom": {"Si99": 1.613}}, {"atom": "Si102", "bonds_angstrom": {"Si94": 2.255, "Ge91": 2.367, "Si97": 2.372}, "bond_angles_degrees": [111.2, 117.2, 129.6]}, {"atom": "Ge91", "bonds_angstrom": {"Si102": 2.367, "Si99": 2.376, "Si88": 2.396, "Si81": 2.398}, "bond_angles_degrees": [82.2, 98.5, 105.8, 110.1, 111.5, 135.3]}, {"atom": "Si99", "bonds_angstrom": {"F209": 1.613, "O190": 1.615, "O208": 1.618, "Ge91": 2.376}, "bond_angles_degrees": [99.7, 102.8, 103.3, 113.4, 114.3, 119.9]}]}, "near_atoms_in_HSE06_angstrom": {"start": {"F209": [-1.67, -0.83, 0.38], "Si99": [1.2, 1.87, -1.0], "Si102": [-1.36, -1.15, -1.16], "O190": [0.48, 2.52, 0.31], "O208": [2.4, 0.89, -0.47], "Ge91": [-0.42, 0.7, -2.3], "O191": [-1.93, 1.76, 1.08], "Si97": [0.26, -2.77, -0.68], "O108": [1.75, -2.13, -0.69], "Si131": [-0.87, 2.99, 1.05], "O197": [-0.27, -3.47, 0.67], "O177": [0.06, -2.08, 2.81], "O166": [0.99, 0.28, 3.55], "Si90": [2.43, -1.74, -2.19], "Si98": [3.58, -0.11, -1.04], "Si125": [-3.49, 1.33, 1.28], "O152": [-4.03, -0.19, 1.02], "Si81": [0.94, -0.66, -3.7], "Si138": [-0.57, -3.44, 2.25], "Si124": [1.17, -1.34, 3.71], "O107": [0.52, -3.93, -1.78], "Si94": [-3.13, -2.04, -2.4], "Si92": [2.19, 3.45, -2.41], "Si88": [-1.86, 2.09, -3.61], "O173": [-2.16, -3.51, 2.62], "Si86": [-1.87, -3.4, -3.84], "Si73": [-0.46, -1.99, -5.07]}, "top, those over 0.1 Å from the start": {"F209": [0.0, 0.0, 0.0], "Si99": [0.99, 1.44, -0.77], "Si102": [-1.17, -1.08, -1.47], "O208": [2.42, 0.76, -0.39], "Ge91": [-0.38, 0.8, -2.59], "O197": [-0.37, -3.31, 0.69], "O152": [-3.82, -0.33, 0.99], "Si81": [1.03, -0.7, -3.77], "O107": [0.49, -3.98, -1.68], "Si94": [-3.15, -2.02, -2.31], "Si92": [2.07, 3.25, -2.27], "Si88": [-1.91, 2.15, -3.75]}, "end, those over 0.1 Å from the start": {"F209": [0.34, -0.07, 0.57], "Si99": [0.95, 1.11, -0.35], "Si102": [-1.35, -1.27, -1.74], "O190": [0.54, 2.44, 0.47], "O208": [2.54, 0.8, -0.34], "Ge91": [-0.31, 0.78, -2.33], "O197": [-0.43, -3.24, 0.69], "Si98": [3.67, -0.17, -1.04], "O152": [-3.78, -0.35, 0.98], "O107": [0.48, -4.01, -1.64], "Si94": [-3.3, -2.15, -2.45], "Si92": [1.99, 3.22, -2.34], "O173": [-2.2, -3.42, 2.67]}}, "run_times": ["r²SCAN relaxation in our DFT code (208 atoms): 37 s on 16 vCPUs (AMD EPYC).", "r²SCAN single point with a search for lower states in our DFT code, 6 runs (208 atoms): 97 to 214 s each on 16 vCPUs (AMD EPYC, AMD EPYC 9755, Intel Xeon).", "sketches of the reaction's routes from a model of springs: 5 s on 2 vCPUs (AMD EPYC).", "searches for saddles and their ends with a learned potential, and not DFT (208 atoms): 35 s on one shared H100.", "r²SCAN single point in our DFT code, 4 runs (208 atoms): 35 to 53 s each on 16 vCPUs (AMD EPYC, AMD EPYC 9755, Intel Xeon).", "r²SCAN relaxation of a reaction's end in our DFT code, 5 runs (208 atoms): 82 to 141 s each on 16 vCPUs (AMD EPYC, Intel Xeon, Intel Xeon 6975P-C).", "r²SCAN elastic band in our DFT code (208 atoms): 714 s on 16 vCPUs (Intel Xeon 6975P-C).", "HSE06 relaxation in our DFT code (208 atoms): 221 s on 16 vCPUs (AMD EPYC).", "HSE06 single point with a search for lower states in our DFT code (208 atoms): 34 s on one H100.", "HSE06 relaxation of a reaction's end in our DFT code, 3 runs (208 atoms): 216 to 414 s each on 16 vCPUs (AMD EPYC, Intel Xeon, Intel Xeon 6975P-C).", "HSE06 elastic band in our DFT code (208 atoms): 1,060 s on 32 vCPUs (AMD EPYC).", "HSE06 single point with a search for lower states in our DFT code, 5 runs (208 atoms): 455 to 856 s each on 32 vCPUs (AMD EPYC, Intel Xeon).", "HISS single point with a search for lower states in our DFT code, 5 runs (208 atoms): 496 to 3,221 s each on 32 vCPUs (AMD EPYC, Intel Xeon).", "HISS single point with a search for lower states in our DFT code (208 atoms): 58 s on one H200.", "RPBE single point with a search for lower states in our DFT code, 6 runs (208 atoms): 51 to 143 s each on 16 vCPUs (AMD EPYC, AMD EPYC 9755, Intel Xeon Platinum 8488C)."]}